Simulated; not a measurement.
{"material": "amorphous Hf₀.₈Sr₀.₂O₁.₅₄N₀.₁₇ on GaN", "family": "amorphous insulators on GaN and silicon carbide", "design": {"channel": "GaN", "host": "Hf", "guest": "Sr", "share": 0.2, "nitrogen": 0.1}, "what": "one cell of amorphous Hf₀.₈Sr₀.₂O₁.₅₄N₀.₁₇", "formula": "Hf28Sr7N6O54", "method": "Quenched from the melt with the learned potential PET-MAD, which also gave the vibrations, and relaxed with its cell in r²SCAN (our DFT code). The gap with vibrations is from one snapshot, so its difference from the gap at rest is noisy. A gap is at Γ. It passes over one filled level for every 20 anions, and up to as many empty ones that are spread over fewer than ten atoms. The optical permittivity is from r²SCAN in VASP.", "check_against_measurements": {"summary": "Barriers for holes were compared with 18 photoemission values from three groups, mostly of simple oxides on GaN. A change of insulator within one group's values was 0.63 eV off, against 1.03 eV for predicting no change, but among the metal oxides alone it was hardly better than predicting no change. Barriers for electrons failed the same check (1.6 eV off, no better than no change), and oxynitrides, the interface's own dipole and the other properties are unchecked.", "properties": {"barrier for holes": {"bar": "missed, with an error in a change of 0.63 eV, where 0.5 was allowed and predicting no change gives 1.03", "least_change_taken_as_resolved": "0.65 eV"}}, "failed": {"barrier for electrons": "an error in a change of 1.63 eV, against a bar of 0.50 and 1.60 for predicting no change"}}, "known_limit": "Against 12 measured cases on GaN and SiC, ten of this method's conduction edges were within about 0.8 eV, as often high as low. MgO's was about 3 eV too low, and that of an oxide of Al and Ti 1.5 eV too high. So a change in the barrier for electrons between insulators was no better than predicting none.", "caveats": ["By our own rule, a cell is partly crystallised if its cations' strongest Bragg peak is over half a perfect crystal's. Glassy ones have 0.15 to 0.4 of it, and some lie between.", "The hybrid's gaps of these glasses can miss those of real films by about 2 eV either way. Silica's is 9.9 eV against a measured 8.9 (Afanas'ev and Stesmans, 2000), and MgO's barriers on GaN are 2.3 eV for holes and 0.1 for electrons, against a measured 1.2 and 2.8 (Supardan and colleagues, 2019)."], "quench_ps": 13.8, "partly_crystallised": false, "density_g_cm3": 7.812, "optical_permittivity_zz": 3.95, "gap_ev": {"r2scan": 3.763, "hse06": 4.638, "dielectric_dependent_pbe0": 5.397, "dielectric_dependent_pbe0_with_vibrations": 5.237}, "cations": {"Hf": {"anions_around": 5.786, "median_bond_angstrom": 2.096}, "Sr": {"anions_around": 6.714, "median_bond_angstrom": 2.617}}, "largest_force_left_ev_angstrom": 0.042, "structure_from_learned_potential": {"lattice_angstrom": [[11.188, 0.0, 0.0], [0.0, 11.188, 0.0], [0.0, 0.0, 11.188]], "sites_fractional": [["N", 0.962, 0.8122, 0.8642], ["Hf", 0.862, 0.6988, 0.7528], ["O", 0.0973, 0.5166, 0.0846], ["O", 0.8767, 0.2846, 0.0834], ["Hf", 0.6171, 0.1711, 0.2965], ["Hf", 0.2124, 0.0648, 0.5855], ["N", 0.3805, 0.9911, 0.5482], ["N", 0.9305, 0.7836, 0.1763], ["O", 0.5678, 0.7125, 0.9432], ["O", 0.6369, 0.056, 0.9085], ["Hf", 0.4857, 0.0452, 0.7929], ["O", 0.8133, 0.5788, 0.6033], ["Sr", 0.965, 0.0837, 0.7724], ["O", 0.8314, 0.2501, 0.82], ["Sr", 0.01, 0.8386, 0.4741], ["Hf", 0.9705, 0.5172, 0.5392], ["Hf", 0.5133, 0.6893, 0.1196], ["O", 0.3628, 0.153, 0.714], ["Hf", 0.6732, 0.6859, 0.5316], ["N", 0.2466, 0.844, 0.9085], ["Sr", 0.2879, 0.2632, 0.8838], ["Hf", 0.4887, 0.4691, 0.3787], ["O", 0.6178, 0.1553, 0.4677], ["O", 0.6397, 0.3455, 0.9442], ["O", 0.1138, 0.9315, 0.6685], ["O", 0.015, 0.4155, 0.6797], ["O", 0.8699, 0.9861, 0.3492], ["O", 0.5876, 0.1291, 0.6777], ["Sr", 0.7331, 0.3028, 0.6224], ["O", 0.442, 0.5486, 0.8402], ["Hf", 0.4515, 0.1737, 0.5443], ["O", 0.0316, 0.6369, 0.3983], ["N", 0.2591, 0.2253, 0.4927], ["O", 0.7495, 0.8007, 0.6707], ["O", 0.9208, 0.3703, 0.4409], ["O", 0.6307, 0.5455, 0.4315], ["O", 0.6273, 0.9934, 0.2572], ["O", 0.8709, 0.1171, 0.5731], ["Sr", 0.7014, 0.9766, 0.5518], ["Hf", 0.1751, 0.3422, 0.616], ["Hf", 0.0124, 0.6293, 0.2119], ["Hf", 0.4511, 0.4976, 0.6643], ["O", 0.7465, 0.9044, 0.0746], ["O", 0.2623, 0.7783, 0.4705], ["O", 0.604, 0.1739, 0.1048], ["Sr", 0.4269, 0.9172, 0.333], ["O", 0.129, 0.1864, 0.6958], ["Hf", 0.6229, 0.5336, 0.8863], ["Hf", 0.394, 0.727, 0.8694], ["O", 0.8781, 0.5171, 0.2227], ["O", 0.0207, 0.6811, 0.6599], ["O", 0.0921, 0.2404, 0.9547], ["O", 0.7976, 0.5759, 0.8658], ["O", 0.5727, 0.3494, 0.2648], ["O", 0.3665, 0.3774, 0.0517], ["Hf", 0.2728, 0.5192, 0.132], ["Hf", 0.7736, 0.8468, 0.261], ["O", 0.2868, 0.3987, 0.2843], ["O", 0.7901, 0.7796, 0.4277], ["O", 0.4249, 0.5817, 0.2461], ["Hf", 0.1311, 0.7952, 0.7752], ["O", 0.0426, 0.2344, 0.2654], ["O", 0.5889, 0.5237, 0.0714], ["O", 0.0886, 0.9736, 0.061], ["O", 0.1976, 0.6495, 0.2422], ["Hf", 0.9395, 0.1291, 0.4152], ["Sr", 0.9653, 0.4171, 0.9069], ["O", 0.3479, 0.6446, 0.0315], ["O", 0.4631, 0.8718, 0.7631], ["O", 0.3804, 0.5605, 0.4949], ["O", 0.6304, 0.7469, 0.2336], ["O", 0.2265, 0.1242, 0.1563], ["Hf", 0.9285, 0.8891, 0.024], ["O", 0.6105, 0.4473, 0.7261], ["Hf", 0.5352, 0.3555, 0.0889], ["O", 0.8961, 0.0716, 0.9938], ["Hf", 0.4045, 0.8072, 0.5938], ["O", 0.4258, 0.1556, 0.3272], ["O", 0.5483, 0.818, 0.4823], ["O", 0.0957, 0.0444, 0.4452], ["O", 0.151, 0.48, 0.5015], ["Hf", 0.5876, 0.9851, 0.0721], ["Hf", 0.7557, 0.1975, 0.9631], ["Hf", 0.2583, 0.2269, 0.3092], ["Hf", 0.0451, 0.1509, 0.0897], ["O", 0.3929, 0.0763, 0.9508], ["Hf", 0.2292, 0.6157, 0.4139], ["O", 0.2892, 0.708, 0.7143], ["O", 0.299, 0.4061, 0.716], ["O", 0.5256, 0.6662, 0.6487], ["O", 0.4876, 0.357, 0.5324], ["Hf", 0.2839, 0.9624, 0.0366], ["O", 0.7931, 0.2149, 0.3108], ["Hf", 0.8963, 0.3495, 0.2567], ["N", 0.4366, 0.8797, 0.1053]]}, "structure_after_r2scan": {"lattice_angstrom": [[10.955, 0.112, -0.246], [0.112, 11.206, -0.103], [-0.246, -0.103, 11.364]], "sites_fractional": [["N", 0.9617, 0.812, 0.8621], ["Hf", 0.8594, 0.6958, 0.7503], ["O", 0.0918, 0.5178, 0.0811], ["O", 0.8831, 0.2802, 0.0838], ["Hf", 0.6132, 0.1694, 0.2979], ["Hf", 0.2131, 0.0678, 0.5871], ["N", 0.3825, 0.9908, 0.5528], ["N", 0.9273, 0.7855, 0.1775], ["O", 0.5718, 0.7113, 0.9511], ["O", 0.6391, 0.0571, 0.9061], ["Hf", 0.4912, 0.0421, 0.7848], ["O", 0.808, 0.5748, 0.6027], ["Sr", 0.9736, 0.0867, 0.7798], ["O", 0.8301, 0.2486, 0.8247], ["Sr", 0.0105, 0.842, 0.4725], ["Hf", 0.9671, 0.5182, 0.5375], ["Hf", 0.5152, 0.6866, 0.1208], ["O", 0.3685, 0.1567, 0.712], ["Hf", 0.672, 0.6874, 0.5218], ["N", 0.245, 0.8481, 0.9032], ["Sr", 0.2913, 0.2607, 0.8822], ["Hf", 0.4848, 0.4664, 0.3784], ["O", 0.6266, 0.1586, 0.4677], ["O", 0.6369, 0.3452, 0.9462], ["O", 0.1122, 0.9362, 0.6673], ["O", 0.0099, 0.4179, 0.6788], ["O", 0.8594, 0.9916, 0.3584], ["O", 0.5952, 0.122, 0.6744], ["Sr", 0.7389, 0.3055, 0.6257], ["O", 0.4463, 0.5563, 0.836], ["Hf", 0.4567, 0.1751, 0.5432], ["O", 0.024, 0.6336, 0.396], ["N", 0.2545, 0.2266, 0.4938], ["O", 0.7465, 0.8002, 0.6668], ["O", 0.9294, 0.3618, 0.4403], ["O", 0.6328, 0.5424, 0.4253], ["O", 0.6181, 0.9943, 0.2515], ["O", 0.8794, 0.1213, 0.5768], ["Sr", 0.7109, 0.9759, 0.5488], ["Hf", 0.1742, 0.3434, 0.6185], ["Hf", 0.0059, 0.6274, 0.2105], ["Hf", 0.4526, 0.4996, 0.6633], ["O", 0.7416, 0.9077, 0.0757], ["O", 0.252, 0.7791, 0.4748], ["O", 0.6041, 0.1768, 0.1047], ["Sr", 0.4195, 0.9177, 0.3314], ["O", 0.1336, 0.1907, 0.6994], ["Hf", 0.6264, 0.5313, 0.8913], ["Hf", 0.3953, 0.7322, 0.8716], ["O", 0.8739, 0.5131, 0.2222], ["O", 0.0169, 0.6821, 0.6554], ["O", 0.0941, 0.2239, 0.9519], ["O", 0.801, 0.5753, 0.8648], ["O", 0.5651, 0.3451, 0.2661], ["O", 0.3646, 0.3797, 0.052], ["Hf", 0.2725, 0.5237, 0.1311], ["Hf", 0.7703, 0.8532, 0.2608], ["O", 0.2861, 0.4012, 0.2876], ["O", 0.7908, 0.7822, 0.4262], ["O", 0.431, 0.5761, 0.2396], ["Hf", 0.1281, 0.7973, 0.7686], ["O", 0.0512, 0.2348, 0.2653], ["O", 0.5992, 0.5234, 0.0747], ["O", 0.0885, 0.9671, 0.0682], ["O", 0.1947, 0.6471, 0.2467], ["Hf", 0.9377, 0.1358, 0.4213], ["Sr", 0.9661, 0.4131, 0.9064], ["O", 0.3439, 0.6438, 0.0294], ["O", 0.4678, 0.867, 0.7648], ["O", 0.3805, 0.5624, 0.4914], ["O", 0.627, 0.7504, 0.2405], ["O", 0.232, 0.1245, 0.1565], ["Hf", 0.9254, 0.8856, 0.0234], ["O", 0.6122, 0.4434, 0.7316], ["Hf", 0.5379, 0.3598, 0.0914], ["O", 0.8944, 0.067, 0.9935], ["Hf", 0.4049, 0.807, 0.5948], ["O", 0.4239, 0.1537, 0.339], ["O", 0.5424, 0.8181, 0.4796], ["O", 0.0954, 0.044, 0.4438], ["O", 0.152, 0.4862, 0.5135], ["Hf", 0.5787, 0.9909, 0.0664], ["Hf", 0.7536, 0.196, 0.9617], ["Hf", 0.2526, 0.2312, 0.3119], ["Hf", 0.0465, 0.1477, 0.0901], ["O", 0.4027, 0.0682, 0.9487], ["Hf", 0.2206, 0.6159, 0.4181], ["O", 0.2903, 0.7099, 0.7132], ["O", 0.3046, 0.405, 0.7181], ["O", 0.5308, 0.6635, 0.6403], ["O", 0.4898, 0.3575, 0.5324], ["Hf", 0.2833, 0.9648, 0.0328], ["O", 0.7921, 0.2175, 0.3051], ["Hf", 0.8983, 0.3465, 0.2557], ["N", 0.4327, 0.8774, 0.1034]]}, "run_times": ["r²SCAN and HSE06 on the channel's crystal in our DFT code (4 atoms): 11 s on 16 vCPUs (Intel Xeon).", "melt, quench and vibrations of the glass with PET-MAD, 6 runs (95 atoms): 1,537 to 1,838 s each on 4 vCPUs (AMD EPYC).", "r²SCAN relaxation of the glass in our DFT code, 6 runs (95 atoms): 210 to 334 s each on 16 vCPUs (AMD EPYC).", "levels of the glass in our DFT code, once with HSE06 and twice with dielectric-dependent PBE0, 6 runs (95 atoms): 499 to 830 s each on 16 vCPUs (AMD EPYC, Intel Xeon).", "melt and quench of the insulator on the channel with PET-MAD, 10 runs (285 atoms): 581 to 1,818 s each on 16 vCPUs (AMD EPYC, Intel Xeon).", "r²SCAN relaxation of the stack in our DFT code, 10 runs (375 atoms): 458 to 1,048 s each on 16 vCPUs (AMD EPYC)."]}